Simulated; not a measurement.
{"material": "amorphous Si₅₈Ca₄₂ oxide", "nominal_atomic_percent": {"Ca": 16.28, "O": 61.24, "Si": 22.48}, "how_its_cells_were_made": "The learned potential PET-MAD-S 1.6 cooled 6 melts of about 98 atoms (starting temperature 3600 to 4100 K) at 78 to 91 K/ps, with its pressure corrected to DFT's, to 45% of their starting temperature, and then to 300 K in a few ps. VASP, in r²SCAN+rVV10 without spin, then relaxed each glass's atoms and volume at 0 K. Springs kept the hot anions from pairing. So fast a quench leaves more disorder than a real glass has, and the composition may really crystallise or unmix.", "cell": "Number 3 of 6. One cell's values scatter about the glass's.", "atoms_in_the_cell": {"Ca": 16, "O": 60, "Si": 22}, "structure": {"method": "A learned potential's quench, last relaxed in r²SCAN+rVV10 by our DFT code.", "cubic_cell_side_angstrom": 11.063, "positions_angstrom": {"Ca": [[6.81, 0.3, 6.67], [0.5, 6.61, 6.14], [5.56, 5.01, 9.31], [4.5, 8.38, 10.0], [0.62, 1.47, 7.13], [3.62, 8.87, 2.91], [5.65, 7.06, 4.9], [8.22, 6.69, 1.59], [1.31, 4.84, 9.54], [6.48, 3.71, 1.78], [4.86, 0.36, 0.85], [1.44, 7.6, 0.41], [10.83, 4.78, 2.39], [8.35, 3.24, 7.46], [8.74, 9.0, 4.98], [3.28, 4.73, 4.15]], "O": [[4.55, 10.58, 7.25], [4.0, 4.34, 7.61], [9.18, 0.98, 2.56], [2.71, 2.18, 3.7], [1.54, 8.35, 2.56], [10.34, 9.73, 2.72], [1.45, 4.57, 0.86], [9.82, 4.8, 9.4], [4.46, 6.72, 8.38], [6.88, 2.04, 3.27], [8.95, 4.56, 0.95], [4.39, 10.73, 9.91], [3.59, 6.9, 0.52], [10.28, 2.78, 6.12], [4.39, 6.64, 3.05], [6.05, 5.81, 0.99], [6.88, 10.82, 2.13], [5.51, 4.02, 4.12], [7.82, 8.83, 0.69], [3.48, 4.1, 10.28], [10.39, 7.07, 2.13], [6.91, 1.52, 8.54], [2.23, 0.01, 8.33], [2.49, 8.93, 6.92], [10.16, 0.58, 8.9], [2.75, 2.23, 1.1], [9.34, 3.96, 3.78], [9.22, 9.34, 9.6], [5.95, 2.17, 0.11], [8.21, 0.91, 10.72], [7.07, 2.51, 5.91], [0.11, 6.83, 9.95], [2.8, 2.51, 6.17], [7.76, 3.43, 9.95], [7.7, 7.21, 5.84], [1.64, 3.0, 8.34], [9.49, 6.97, 7.84], [7.75, 10.96, 4.61], [0.61, 4.76, 4.7], [7.14, 8.25, 3.1], [3.96, 4.48, 1.78], [6.6, 8.67, 9.33], [2.19, 8.76, 9.64], [3.21, 11.04, 2.31], [8.83, 10.21, 7.03], [0.18, 9.52, 7.88], [7.36, 5.27, 7.73], [8.48, 6.95, 10.26], [4.09, 1.87, 8.37], [5.23, 9.12, 1.27], [10.58, 0.08, 0.46], [2.77, 0.02, 5.37], [1.92, 5.99, 7.72], [4.96, 1.47, 4.95], [9.49, 5.19, 6.15], [10.19, 2.58, 10.61], [0.73, 1.0, 2.53], [10.78, 8.04, 4.61], [3.7, 6.19, 5.77], [4.48, 9.06, 5.05]], "Si": [[10.21, 4.06, 5.11], [7.73, 0.64, 3.22], [7.06, 1.89, 10.06], [3.12, 3.0, 7.75], [9.77, 6.48, 9.37], [3.86, 0.29, 8.58], [1.75, 9.47, 8.31], [4.53, 6.09, 1.54], [3.48, 5.96, 7.35], [7.91, 8.53, 10.14], [2.89, 3.84, 0.67], [6.72, 9.2, 1.87], [9.77, 10.1, 8.29], [3.61, 9.83, 6.11], [8.35, 6.17, 6.86], [2.32, 1.28, 2.36], [0.02, 8.24, 3.05], [6.14, 2.65, 4.65], [3.36, 1.5, 5.04], [9.8, 1.0, 10.45], [9.19, 3.88, 10.6], [10.49, 0.14, 2.09]]}}, "density": {"method": "The volume that VASP's r²SCAN+rVV10 gave after the learned potential's quench.", "known_error": "It was 4% from the measured density (root mean square) in 45 oxide glasses and dense films.", "g_per_cm3": 2.72}, "thermal_conductivity": {"method": "Calculated by the harmonic theory of Allen and Feldman, in r²SCAN+rVV10 without spin, by our plane-wave PAW DFT code. That relaxed the cell's atoms again at its volume, to 0.003 eV/Å, and found its force constants by perturbation theory, at 500 eV and Γ. They were interpolated to 4×4×4 wavevectors, with the long-ranged forces of the Born charges. A mode's diffusivity sums its couplings to the others by the heat flux, and we gave that sum's delta function a Gaussian's standard deviation of 1.3 meV, which is four spacings of the lower half of the modes. The modes have Bose–Einstein statistics, and the structure is frozen at every temperature. Anharmonicity, the long free paths of sound waves, any electrons' heat and a film's interfaces are left out.", "known_error": "It usually reads low, and it failed its check on films. For about 55 bulk oxide glasses at room temperature, it gave a median 0.8 of the measured value, and 0.65 to 1.1 for eight in ten. About a quarter of those were measured as diffusivities, which we multiplied by our own heat capacities. For 19 oxide and nitride films the median was 0.8 too, but that range was 0.5 to 1.6, and it predicted the changes between one laboratory's films no better than assuming none. In–Zn and In–Ga–Zn oxides read 0.45 to 0.75, and no oxide of Hf or Zr could be checked. Other temperatures are nearly unchecked, and the cold values can be much lower still, as Si₃N₄'s was at 100 K.", "at_300_k_w_per_m_k": 0.866, "along_x_y_and_z_at_300_k_w_per_m_k": [0.86, 0.858, 0.88], "by_temperature_w_per_m_k": {"100 K": 0.482, "150 K": 0.644, "200 K": 0.747, "250 K": 0.816, "300 K": 0.866, "400 K": 0.933, "500 K": 0.974, "600 K": 1.0}}, "dielectric_response": {"method": "Perturbation theory in r²SCAN+rVV10 by our DFT code, on a shifted 2×2×2 mesh, with the ions' part from the harmonic modes at Γ. One soft mode can dominate that part in a cell.", "known_error": "These weren't themselves checked against measurements. In 356 oxide cells both constants were a median 2% above those of a method in VASP, whose static constant erred by about 25% against measured oxides. That one was 1.6 to 1.8 times too high for five of nine films with much La or Zr, and only 0.4 to 0.6 of the four highest measured constants, those of Nb₂O₅, SrTa₂O₆, LaLuO₃ and a bismuth borate.", "electronic_dielectric_constant": 2.6, "static_dielectric_constant": 8.17, "mean_born_charges_e": {"Ca": 2.35, "O": -1.76, "Si": 3.09}}, "run_times": ["r²SCAN+rVV10 relaxation, perturbation theory with a field and Allen–Feldman sums in our DFT code (98 atoms): 490 s on 16 vCPUs (AMD EPYC)."]}